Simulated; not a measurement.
{"formula": "(O2)BiF6", "space_group": "P-1", "property": "effective masses", "method": {"name": "r²SCAN+rVV10 without spin–orbit coupling or phonons, as the bare bands' conductivity masses, averaged over each edge's carriers at 300 K", "program": "The DFT code and BoltzTraP2 26.3.1", "known_error": "We have no test on magnets or on crystals of molecules or on bands as narrow as its electrons' and holes', whose masses depend strongly on the functional, and whose real carriers often hop as small polarons."}, "notes": ["A carrier's mass is the harmonic mean over directions.", "The distance to the next band is the least at one k-point, among the states within 0.1 eV of the edge.", "The moments are held in their order, which a real crystal may have lost at 300 K. Another order, even of nearly the same energy, can halve or double a heavy mass.", "Values are capped at 50 mₑ. A heavier mass is only rough, and the interpolation's noise can make it far too light.", "Coordinates of k are in the reciprocal axes of the conventional cell.", "The remaining notes are on the crystal's structure and ground state.", "r²SCAN+rVV10 can choose the wrong magnetic order, or give one to a crystal that really has none."], "caution": "Some of these results are doubtful; see the notes after them.", "structure": {"cell": {"a": 5.064, "b": 6.444, "c": 7.522, "alpha": 88.91, "beta": 95.77, "gamma": 83.37}, "sites": [["Bi", "2i", 0.3233, 0.277, 0.1983], ["O", "2i", 0.0395, 0.2036, 0.6019], ["O", "2i", 0.2576, 0.174, 0.658], ["F", "2i", 0.0099, 0.3883, 0.3317], ["F", "2i", 0.1109, 0.2958, 0.9616], ["F", "2i", 0.214, -0.007, 0.25], ["F", "2i", 0.4352, 0.5597, 0.1746], ["F", "2i", 0.3419, 0.8746, 0.8786], ["F", "2i", 0.4834, 0.7493, 0.5484]], "relaxed_in": "r²SCAN+rVV10", "starting_structure": "a calculated one from the Alexandria database"}, "values": {"electron_mass_mₑ": "over 50", "electron_masses_by_direction_mₑ": {"at 14° from [01−1]": 30, "at 11° from the normal to the bc plane": 48, "at 20° from [011]": "over 50"}, "electron_density_of_states_mass_mₑ": 21, "effective_density_of_conduction_states_at_300_K_per_cm3": 2.4e+21, "conduction_bottom_at": "zone-boundary point k = (0.5, 0.5, 0)", "distance_to_the_next_conduction_band_of_its_spin_eV": 0.62, "hole_mass_mₑ": "over 50", "hole_masses_by_direction_mₑ": {"at 6° from b": 39, "at 8° from a": "over 50", "at 7° from the normal to the ab plane": "over 50"}, "hole_density_of_states_mass_mₑ": 23, "effective_density_of_valence_states_at_300_K_per_cm3": 2.7e+21, "valence_top_at": "zone-boundary point k = (0.5, 0.5, 0)", "distance_to_the_next_valence_band_of_its_spin_eV": 0.38}, "ground_state": {"method": "r²SCAN+rVV10", "program": "dft", "energy_above_hull_meV_per_atom": 0, "magnetic_order": "antiferromagnetic", "kind_of_order_is_decided_in_this_method": false}, "notes_on_the_results": {"notes": ["Electrons, whose edge lies at the zone-boundary point k = (0.5, 0.5, 0): 29.9 mₑ at 14° from [01−1], 48.4 at 11° from the normal to the bc plane and 180 at 20° from [011], with a harmonic mean of 50. Their density-of-states mass, with all bands and valleys, is 20.7 mₑ. At the edge's own wavevector, the next band of its spin lies 0.62 eV higher. Among the states within 0.1 eV of the edge, that vertical distance is no smaller.", "Holes, whose edge lies at the zone-boundary point k = (0.5, 0.5, 0): 39.3 mₑ at 6° from b, 110 at 8° from a and 180 at 7° from the normal to the ab plane, with a harmonic mean of 75. Their density-of-states mass, with all bands and valleys, is 22.6 mₑ. At the edge's own wavevector, the next band of its spin lies 0.45 eV lower. Among the states within 0.1 eV of the edge, that vertical distance falls to about 0.38 eV.", "The gap of these bands, 1.26 eV, is well under HSE06's, 2.96, so their edges may be other states than the real ones, or have other shapes.", "The remaining notes are on the crystal's structure and ground state.", "The crystal's relaxation moved far from the starting structure.", "Started from a learned potential's guess instead, DFT relaxes the crystal into another form, with space group P-1 and 14.21 Å³ per atom, which is 4 meV per atom lower.", "Where a spin is spread over several atoms, as here, the gap in r²SCAN+rVV10 was typically about half of HSE06's in our tests."]}, "run_times": {"this_property": ["r²SCAN+rVV10 single point with band energies, 4 runs (18 atoms, 168 k-points, spin-polarised): from 30 s (bands at 32 k-points) to 77 s (bands at 320 k-points) on 16 vCPUs (AMD EPYC), summing to 3.5 min.", "BoltzTraP2, band interpolation and Boltzmann transport (18 atoms, 10 bands, 114 irreducible k-points): 5 s on 4 vCPUs (AMD EPYC).", "Together these used 56 vCPU-minutes."]}}